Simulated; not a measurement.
{"formula": "AgGa5Al2", "space_group": "P1", "property": "Bader charges", "method": {"name": "r²SCAN, with Bader's analysis of the density", "program": "our DFT code", "known_error": "In our tests on over 100 crystals, our DFT code's and VASP's mean charges of an element differed by 0.01 e in the median, and by about 0.3 e at most, in perchlorates, where our DFT code's match a calculation with all the electrons."}, "notes": ["Sites are numbered by element in the order of the structure's list, and are given only where an element's atoms differ by 0.05 e or more.", "A Bader charge is not an oxidation state: in a salt it's usually smaller, and in an alloy it also counts how the atoms share the space.", "Our own script averages the atoms' charges, and gives any maximum of the density on a bond between two like atoms of a non-metal or metalloid to those atoms.", "Electrons between the atoms, as in an electride, count as an atom's unless the density has a maximum there."], "values": {"mean_charges_e": {"Ag": -0.37, "Ga": -0.2, "Al": 0.69}, "charges_of_unlike_sites_e": {"Ga1": -0.24, "Ga2": -0.25, "Ga3": -0.04, "Ga4": -0.26, "Ga5": -0.23, "Al1": 0.66, "Al2": 0.73}, "mean_basin_volumes_Å3": {"Ag": 19.6, "Ga": 18.7, "Al": 14.2}}, "structure": {"cell": {"a": 5.383, "b": 5.271, "c": 5.617, "alpha": 74.92, "beta": 74.41, "gamma": 69.62}, "sites": [["Ag", "1a", 0, 0, 0], ["Ga", "1a", -0.0112, 0.9806, 0.5049], ["Ga", "1a", 0.4637, 0.991, 0.6297], ["Ga", "1a", 0.4782, 0.9708, 0.1325], ["Ga", "1a", 0.4735, 0.4945, 1.0027], ["Ga", "1a", 0.9465, 0.4812, 0.1441], ["Al", "1a", 0.4692, 0.515, 0.5013], ["Al", "1a", 0.9511, 0.4663, 0.6409]], "relaxed_in": "r²SCAN", "starting_structure": "a calculated one from the Alexandria database"}, "ground_state": {"method": "r²SCAN", "program": "our DFT code", "energy_above_hull_meV_per_atom": 98, "magnetic_order": "none"}, "run_times": {"this_property": ["Our DFT code, r²SCAN single point with Bader charges (8 atoms, 700 k-points): 26 s on 16 vCPUs (AMD EPYC)."]}}